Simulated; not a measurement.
{"formula": "Pd(AsF6)2", "space_group": "P-1", "property": "surface energy and band edges", "of": {"face": "(0 1 -1)", "termination": "F, with F at 0.58 Å and F at 1.29 Å beneath it as cut"}, "method": {"name": "r²SCAN+rVV10 on a slab, with HSE06 for the band edges that are marked so", "program": "dft", "known_error": "Magnets with a gap are untested, and on ten faces of other crystals ionisation energies were on average 0.8 eV too low in r²SCAN and 0.4 eV off in HSE06, and up to 1.7 and 1.1 too low."}, "notes": ["The slab was started in the crystal's magnetic order, and no other was tried at the face.", "The band edges are the crystal's own, and leave out the face's states in the gap.", "Layers, chains or molecules can stay where the learned potential left them, with forces under the limit, so the outer atoms' moves are unsure.", "The moments are sizes, for each element's outermost atoms, however deep those lie. Each is within a sphere whose radius is about 0.4 of its atom's shortest bond, so a change in that bond at the face changes the value by that alone.", "The cut isn't flat, but goes round some atoms.", "The cut breaks 5.0 Pd–F (2.18 Å) bonds per nm², for the two new faces together.", "The slab's atoms weren't shaken in DFT, so any distortion that orders the orbitals at the face may have been missed. In our tests with a U on six faces whose ions have a choice of orbitals, shaking lowered two surface energies, by 12 and 23%.", "The slab is bare and stoichiometric. A learned potential (PET-OMat) chose its cut and starting positions, from which r²SCAN+rVV10 relaxed it, with its middle held. A reconstruction may have been missed.", "The remaining notes are on the crystal's structure and ground state.", "Without a U, the gap in r²SCAN+rVV10 of a compound with moments on an open d shell can be several times too narrow.", "r²SCAN+rVV10 can choose the wrong magnetic order, or give one to a crystal that really has none."], "caution": "Some of these results are doubtful; see the notes after them.", "values": {"surface_energy_J_per_m2": 0.28, "ionisation_energy_eV": 10.09, "electron_affinity_eV": 7.62, "ionisation_energy_hse06_eV": 11.37, "electron_affinity_hse06_eV": 7.09, "gap_at_face_eV": 2.31, "filled_surface_states_above_valence_top_eV": 0.16, "tensile_surface_stress_averaged_over_directions_N_per_m": 0.0, "outer_atoms_move_out_from_slab_middle_A": {"F": -0.75}, "moment_within_spheres_of_topmost_atoms_μB": {"Pd": 1.45}, "their_moment_within_spheres_in_the_crystal_μB": {"Pd": 1.47}}, "structure": {"cell": {"a": 4.863, "b": 5.332, "c": 8.384, "alpha": 105.23, "beta": 90.36, "gamma": 117.65}, "sites": [["Pd", "1a", 0, 0, 0], ["As", "2i", 0.2461, 0.487, 0.7352], ["F", "2i", -0.0205, 0.2812, 0.8583], ["F", "2i", 0.0201, 0.732, 0.4386], ["F", "2i", 0.0623, 0.716, 0.7803], ["F", "2i", 0.4203, 0.2711, 0.721], ["F", "2i", 0.4872, 0.2767, 0.357], ["F", "2i", 0.5082, 0.2775, 0.0643]], "relaxed_in": "r²SCAN+rVV10", "starting_structure": "a calculated one from the Materials Cloud three-dimensional crystals database, as copied in the data set Massive Atomic Diversity", "slab": {"atoms": 90, "thickness_A": 27.3, "surface_cell": {"a": 4.86, "b": 8.62, "gamma": 74.3}}}, "ground_state": {"method": "r²SCAN+rVV10", "program": "dft", "energy_above_hull_meV_per_atom": 0, "magnetic_order": "antiferromagnetic"}, "notes_on_the_results": {"notes": ["Relaxing moves F atoms by up to 2.5 Å, so the values are of a face that has rearranged, and may no longer end as it was cut."]}, "run_times": {"this_property": ["The learned potential PET-OMat, first guess at the structure, which DFT may not use (30 atoms): 12 s on 4 vCPUs (AMD EPYC).", "The learned potential PET-OMat, screening and relaxations of candidate slabs, 4 runs: from 1.9 min (at most 96 atoms, 1 face) to 12 min (at most 96 atoms, 11 faces) on 16 vCPUs (AMD EPYC), summing to 23 min.", "r²SCAN+rVV10 relaxation in a fixed cell, 8 runs (spin-polarised, cell with vacuum): from 32 s (60 atoms, 8 k-points, 4 steps) to 5.8 min (150 atoms, 4 k-points, 7 steps) on 16 vCPUs (AMD EPYC), summing to 17 min.", "r²SCAN+rVV10 single point, 14 runs (spin-polarised): from 13 s (30 atoms, 35 k-points) to 3.3 min (150 atoms, 5 k-points, cell with vacuum) on 16 vCPUs (AMD EPYC), summing to 15 min.", "r²SCAN+rVV10 single point (30 atoms, 60 k-points, spin-polarised): 2.0 min on 4 vCPUs (Intel Xeon Platinum 8488C).", "r²SCAN+rVV10 single point with band energies, 5 runs (spin-polarised): from 15 s (30 atoms, 24 k-points, bands at 1 k-point) to 7.0 min (150 atoms, 5 k-points, bands at 14 k-points, cell with vacuum) on 16 vCPUs (AMD EPYC), summing to 20 min.", "HSE06 single point with band energies (30 atoms, 24 k-points, bands at 3 k-points, spin-polarised): 1.7 min on 16 vCPUs (AMD EPYC).", "HSE06 single point, 4 runs (spin-polarised, cell with vacuum): from 3.0 min (60 atoms, 6 k-points) to 8.3 min (90 atoms, 3 k-points) on 16 vCPUs (AMD EPYC), summing to 21 min.", "Together these used 26 vCPU-hours.", "These runs were for 4 cuts of its faces together."]}}